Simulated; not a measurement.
{"formula": "NiAlCr4S8", "space_group": "F-43m", "property": "infrared spectrum", "method": {"name": "r²SCAN, from the harmonic vibrations at Γ and the Born charges, with those charges from Berry phases, and with the electronic permittivity in HSE06", "program": "dft", "known_error": "In our tests of r²SCAN on 200 measured infrared and Raman lines of 41 crystals, half of the frequencies were within 1.6% and nine in ten within 7%, soft ones worst, but no intensity was compared with a measurement; none of those tests was on a magnet."}, "notes": ["In our tests HSE06's electronic permittivity was 5% below the measured one in MnO, and 7 to 25% below PBEsol+U's in four oxides.", "By symmetry, the optical modes are 3A1 + 3E, seen in Raman spectra alone; 7T2, seen in both Raman and infrared spectra; and 3T1, seen in neither.", "Only a few kinds of bond are examined in naming a mode's motion, so it may also stretch others.", "The magnetic order has less symmetry than the atoms, and the modes are averaged over its domains, so any splitting that it causes is left out.", "The lines are at their harmonic, transverse frequencies. Stability away from Γ wasn't calculated. Intensities are areas, averaged over directions and for a mole of the formula as it's written. A relative one has the largest as 100, and is null where symmetry forbids the line. Only the main shares of the kinetic energy are given.", "The remaining notes are on the crystal's structure and ground state.", "r²SCAN's large moments can open a gap in a chalcogenide or pnictide of Fe, Co or Ni that is really a metal, as FeSe is, though a real gap may also be over twice as wide.", "r²SCAN can choose the wrong magnetic order, or give one to a crystal that really has none."], "caution": "The crystal's structure or ground state is in some doubt; see the notes after the results.", "values": {"infrared_active_lines": 7, "strongest_line_cm-1": 421, "its_intensity_km_per_mol": 2112, "total_intensity_km_per_mol": 3970, "highest_polar_longitudinal_frequency_cm-1": 445, "lines": [{"frequency_cm-1": 141, "symmetry": "T2", "relative_intensity": 0, "raman_active": true, "kinetic_energy": "Ni 48%, Cr 27%, S 25%"}, {"frequency_cm-1": 144, "symmetry": "T1", "relative_intensity": null, "raman_active": false, "kinetic_energy": "Cr 60%, S 40%"}, {"frequency_cm-1": 172, "symmetry": "T2", "relative_intensity": 0, "raman_active": true, "kinetic_energy": "S 36%, Al 27%, Ni 20%"}, {"frequency_cm-1": 204, "symmetry": "E", "relative_intensity": null, "raman_active": true, "kinetic_energy": "Cr 81%, S 19%"}, {"frequency_cm-1": 240, "symmetry": "T1", "relative_intensity": null, "raman_active": false, "kinetic_energy": "S 99%"}, {"frequency_cm-1": 254, "symmetry": "E", "relative_intensity": null, "raman_active": true, "kinetic_energy": "S 100%"}, {"frequency_cm-1": 259, "symmetry": "T2", "relative_intensity": 8, "raman_active": true, "kinetic_energy": "S 41%, Cr 35%, Ni 17%"}, {"frequency_cm-1": 271, "symmetry": "A1", "relative_intensity": null, "raman_active": true, "kinetic_energy": "Cr 86%"}, {"frequency_cm-1": 311, "symmetry": "T2", "relative_intensity": 13, "raman_active": true, "kinetic_energy": "S 82%"}, {"frequency_cm-1": 311, "symmetry": "T1", "relative_intensity": null, "raman_active": false, "kinetic_energy": "S 61%, Cr 39%"}, {"frequency_cm-1": 316, "symmetry": "E", "relative_intensity": null, "raman_active": true, "kinetic_energy": "S 81%, Cr 19%"}, {"frequency_cm-1": 328, "symmetry": "T2", "relative_intensity": 67, "raman_active": true, "kinetic_energy": "S 56%, Cr 44%"}, {"frequency_cm-1": 390, "symmetry": "A1", "relative_intensity": null, "raman_active": true, "kinetic_energy": "S 89%"}, {"frequency_cm-1": 391, "symmetry": "T2", "relative_intensity": 0, "raman_active": true, "kinetic_energy": "S 66%, Cr 29%", "motion": "stretches Ni–S"}, {"frequency_cm-1": 397, "symmetry": "A1", "relative_intensity": null, "raman_active": true, "kinetic_energy": "S 97%"}, {"frequency_cm-1": 421, "symmetry": "T2", "relative_intensity": 100, "raman_active": true, "kinetic_energy": "Al 51%, S 48%", "motion": "stretches Al–S"}]}, "structure": {"cell": {"a": 9.886}, "sites": [["Ni", "4a", 0, 0, 0], ["Al", "4c", 0.25, 0.25, 0.25], ["Cr", "16e", 0.6303, 0.6303, 0.6303], ["S", "16e", 0.3828, 0.3828, 0.3828], ["S", "16e", 0.8699, 0.8699, 0.8699]], "relaxed_in": "r²SCAN", "starting_structure": "a guess, made by putting other elements into another crystal's structure, and relaxing or resizing it with learned potentials"}, "ground_state": {"method": "r²SCAN", "program": "dft", "energy_above_hull_meV_per_atom": 0, "magnetic_order": "antiferromagnetic"}, "notes_on_the_results": {"notes": ["The Born charges, as means over directions and each element's atoms, are −0.16 for Ni, 3.16 for Al, 2.07 for Cr and −1.41 for S. A line's dipole needn't follow from the mean Born charges, since their principal values run from 1.56 to 3.10 for Cr and from −2.44 to −0.13 for S. A flat surface's strongest phonon polariton, at which the permittivity is −1, lies at 442 cm⁻¹.", "The remaining notes are on the crystal's structure and ground state.", "In its magnetic order, a distortion strains the crystal by up to 1.9% and shifts atoms by up to 0.08 Å, which is averaged out in the structure that is given."]}, "run_times": {"this_property": ["r²SCAN finite-difference Γ-point phonons with their ground state (28 atoms, 64 k-points, spin-polarised): 9.8 min on 16 vCPUs (AMD EPYC).", "r²SCAN single point with Berry-phase polarisation, 17 runs (28 atoms, 144 k-points, spin-polarised): 26 s to 2.1 min each on 16 vCPUs (AMD EPYC), summing to 25 min.", "HSE06 single point (28 atoms, 3×3×3 k-mesh, spin-polarised): 42 s on 16 vCPUs (AMD EPYC).", "HSE06 DFPT permittivity and Born charges with their ground state (28 atoms, 3×3×3 k-mesh, further k-points of its own for the field's response, spin-polarised): 17 min on 32 vCPUs (AMD EPYC).", "Together these used 19 vCPU-hours."]}}